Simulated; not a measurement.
{"formula": "KV2O4(SeO3)", "space_group": "Pnma", "property": "relaxed structure and formation energy", "method": {"name": "r²SCAN+U (U = 1 eV on V)", "program": "dft", "known_error": "On oxides and halides with a U in our tests, it missed measured formation enthalpies by 0.03 eV per atom and volumes by 1% on average. Its competing phases and elements may have used any of our builds. Put on one zero, their energies agreed within 0.13 meV per atom in nine of ten, but about one magnetic run in fifty ended in another state."}, "notes": ["The hull is built from a list of measured and predicted phases of these elements, in the same method. Most of those were relaxed by a learned potential and then loosely by DFT, which in a few left the potential's cell as it was.", "The energies of the metals with a U, and of O₂, F₂ and Cl₂, each have a shift that is fitted to measured formation enthalpies.", "A label such as V1 counts that element's sites, in the structure's order.", "The formation energy is relative to bcc K, V's fitted energy, trigonal Se and O₂'s fitted energy.", "Our list of phases has no other structure of this formula, so none was compared.", "Its gap is called direct or indirect in the zone of the magnetic cell, which is twice as large as the crystal's primitive cell and folds its bands.", "In our tests on six oxides and oxyhalides of Ti or V with one d electron, the gap in r²SCAN with a U was 0.1 to 0.7 eV too narrow in three, but about 0.8 too wide in the three whose measured gaps are only 0.1 to 0.2 eV.", "r²SCAN+U can choose the wrong magnetic order, or give one to a crystal that really has none.", "A U can give moments to a compound with one d electron that really has none, as it does the metal SrVO₃, and VO₂, whose ions really pair."], "caution": "Some of these results are doubtful; see the notes after them.", "values": {"formation_energy_eV_per_atom": -2.039, "energy_above_hull_meV_per_atom": 0, "band_gap_eV": 2.05, "gap_is_direct": true, "least_direct_gap_eV": 2.05, "density_g_per_cm3": 3.22, "volume_Å3_per_atom": 15.57, "magnetic_order": "antiferromagnetic", "kind_of_order_is_decided_in_this_method": true, "net_moment_μB_per_formula_unit": 0.0, "dimensions_of_bonding": 3, "is_polar": false, "nearest_neighbours_Å": {"V–O": 1.61, "Se–O": 1.69, "K–O": 2.72}, "neighbours": {"K": "9 O at 2.72 to 3.28 Å [2 more O at 3.60 Å]", "V1": "6 O (1 at 1.61 and 5 at 1.95 to 2.22 Å) [VO₆ octahedron, uneven bonds, angles 81 to 101°]", "V2": "4 O (1 at 1.65, 2 at 1.69 and 1 at 1.83 Å) [VO₄ tetrahedron, uneven bonds]", "Se": "3 O (2 at 1.69 and 1 at 1.75 Å) [SeO₃ trigonal pyramid]", "O1": "1 V at 1.61 Å and 3 K (1 at 2.72 and 2 at 3.10 Å)", "O2": "2 V at 1.65 and 2.22 Å (161° apart)", "O3": "1 Se at 1.75 Å, 1 V at 1.83 Å (Se–O–V 138°) and 2 K at 3.28 Å", "O4": "1 Se at 1.69 Å, 1 V at 2.04 Å (Se–O–V 122°) and 2 K at 2.83 and 2.87 Å", "O5": "2 V at 1.69 and 1.95 Å (165° apart)"}, "shortest_distances_of_other_pairs_Å": {"V–V": 3.6, "K–Se": 3.64, "K–V": 3.72}, "lowest_mixture_of_other_formulas": [{"formula": "K3V5O14", "space_group": "P31m", "share_of_atoms": 0.615, "formation_energy_eV_per_atom": -2.408, "structure_is_from": "the Materials Project"}, {"formula": "V(SeO3)2", "space_group": "P2_1/c", "share_of_atoms": 0.315, "formation_energy_eV_per_atom": -1.408, "structure_is_by_analogy": true}, {"formula": "KVO2(SeO3)", "space_group": "Pbcm", "share_of_atoms": 0.056, "formation_energy_eV_per_atom": -1.848, "structure_is_by_analogy": true}, {"formula": "Se", "share_of_atoms": 0.014}], "energy_above_that_mixture_meV_per_atom": -10}, "structure": {"cell": {"a": 18.069, "b": 5.431, "c": 6.981}, "sites": [["K", "4c", 0.0327, 0.25, 0.2457], ["V", "4c", 0.1169, 0.25, 0.7322], ["V", "4c", 0.3109, 0.25, 0.9487], ["Se", "4c", 0.351, 0.25, 0.4801], ["O", "4c", 0.0358, 0.25, 0.6353], ["O", "4c", 0.2218, 0.25, 0.8967], ["O", "4c", 0.3658, 0.25, 0.7281], ["O", "8d", 0.0918, 0.5119, 0.931], ["O", "8d", 0.1667, 0.0033, 0.5757]], "relaxed_in": "r²SCAN+U (U = 1 eV on V)", "before_relaxation": {"source": "a calculated one from the Materials Project", "space_group": "Pnma", "cell": {"a": 17.884, "b": 5.435, "c": 6.992}, "sites": [["K", "4c", 0.0361, 0.25, 0.2427], ["V", "4c", 0.1156, 0.25, 0.7244], ["V", "4c", 0.3117, 0.25, 0.94], ["Se", "4c", 0.351, 0.25, 0.47], ["O", "4c", 0.0323, 0.25, 0.6294], ["O", "4c", 0.2208, 0.25, 0.8892], ["O", "4c", 0.3661, 0.25, 0.7181], ["O", "8d", 0.0907, 0.5116, 0.9222], ["O", "8d", 0.1653, 0.0052, 0.5669]]}}, "notes_on_the_results": {"notes": ["DFT reaches this structure both by itself and after a learned potential has taken the relaxation's first steps. No distortion of lower symmetry was looked for, except any that an order of spins or orbitals brings, so the crystal may be unstable against one.", "Through its 6 O, V1 shares corners with 3 V (V–O–V 161 to 165°) and 2 Se. Through its 4 O, V2 shares corners with 3 V (V–O–V 161 to 165°) and 1 Se. Through its 3 O, Se shares corners with 3 V. That count leaves out K.", "The strongest bonds, judged by their lengths, form a three-dimensional network, which would be layers without the V–O bonds of 2.22 Å or more.", "The relaxed crystal is itself among the listed phases, one from the Materials Project, and the Materials Project or the COD lists a sample in its space group.", "Occupations of the d shells' natural orbitals, out of 1 for each spin, with U = 1 eV on V: V1, majority 0.96, 0.37, 0.29 × 2, 0.23 and minority 0.32, 0.23 × 2, 0.22, 0.09; V2, 0.36, 0.35, 0.32, 0.31, 0.29 in both spins.", "The electrons with a U may settle in several states, and this is the lowest that a search found in this cell."]}, "run_times": {"relaxation_and_ground_state": ["The learned potential PET-OMat, first guess at the structure, which DFT may not use (44 atoms): 16 s on 4 vCPUs (AMD EPYC).", "r²SCAN+U single point, 17 runs (spin-polarised): from 16 s (44 atoms, 16 k-points) to 69 s (88 atoms, 30 k-points) on 16 vCPUs (AMD EPYC), summing to 8.6 min.", "r²SCAN+U single point (44 atoms, 16 k-points, light settings): 20 s on 4 vCPUs (AMD EPYC).", "r²SCAN+U search for the lowest filling of the orbitals, 2 runs (44 atoms, spin-polarised, light settings): 60 s (6 k-points) and 68 s (9 k-points) on 4 vCPUs (AMD EPYC).", "r²SCAN+U search for the lowest filling of the orbitals (88 atoms, 4 k-points, spin-polarised, light settings): 72 s on 16 vCPUs (AMD EPYC).", "r²SCAN+U relaxation, 2 runs (44 atoms, spin-polarised): 28 s (12 k-points, 6 steps) and 65 s (16 k-points, 10 steps) on 16 vCPUs (AMD EPYC).", "r²SCAN+U single point with band energies, 2 runs (88 atoms, 30 k-points, spin-polarised): 1.9 min (bands at 15 k-points) and 2.4 min (bands at 30 k-points) on 16 vCPUs (AMD EPYC).", "Together these used 4.4 vCPU-hours."]}}